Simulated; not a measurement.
{"formula": "CoSeI", "space_group": "Pmmn", "property": "electric field gradients and quadrupole couplings", "method": {"name": "r²SCAN+rVV10", "program": "dft", "known_error": "In our tests on 74 crystals, none a known magnet or with a U, 83 quadrupole couplings lay typically 10% from the measured ones, but small ones can be far off, and in four salts with nearly degenerate d orbitals Fe's Mössbauer splittings were mostly 1.6 to 3 times too large."}, "notes": ["The gradients are for atoms at rest. Vzz is the tensor's principal value of largest size. A coupling is the size of eQVzz/h, for the isotope's tabulated quadrupole moment Q (Stone, IAEA, INDC(NDS)-0833, 2021).", "Spin–orbit coupling is left out, which can move the gradients at and beside I. In our tests it moved some heavy elements' by next to nothing, and Bi's in Bi₂Se₃ by over half.", "The gradients are those of the magnetic state, whose order, uneven filling of the orbitals or slight distortion can give a site a gradient or an asymmetry that the structure's symmetry forbids. Where it makes a site's atoms differ, the largest is given. An NQR line leaves out the hyperfine field of that order, which would split it.", "The remaining notes are on the crystal's structure and ground state.", "Without a U, r²SCAN+rVV10 can turn an insulating oxide or halide with moments into a metal."], "caution": "Some of these results are doubtful; see the notes after them.", "structure": {"origin_choice": 2, "cell": {"a": 3.63, "b": 4.676, "c": 8.461}, "sites": [["Co", "2a", 0.25, 0.25, 0.1229], ["Se", "2b", 0.25, 0.75, 0.0584], ["I", "2b", 0.25, 0.75, 0.6623]], "relaxed_in": "r²SCAN+rVV10", "starting_structure": "a calculated one, made by putting other elements into a structure from the Materials Project or the Crystallography Open Database and relaxing it with the learned potential PET-OMat"}, "values": {"sites": {"Co": {"Vzz_1e21_V_per_m2": -2.05, "asymmetry": 0.21, "isotope": "59Co", "quadrupole_coupling_size_MHz": 20.8, "highest_NQR_line_MHz": 4.43}, "Se": {"Vzz_1e21_V_per_m2": 6.89, "asymmetry": 0.98}, "I": {"Vzz_1e21_V_per_m2": -38.5, "asymmetry": 0.06, "Vzz_axis": "along b", "isotope": "127I", "quadrupole_coupling_size_MHz": 640, "highest_NQR_line_MHz": 192}}}, "ground_state": {"method": "r²SCAN+rVV10", "program": "dft", "energy_above_hull_meV_per_atom": 70, "magnetic_order": "ferromagnetic", "kind_of_order_is_decided_in_this_method": false}, "notes_on_the_results": {"notes": ["By Löwdin's projections, I's p orbital along the axis of Vzz holds 1.92 electrons, and the two across it 1.65 each on average. These counts move charge from anions to cations, so they compare only between sites with like neighbours, and to about 0.03 electron. In our tests such counts followed large changes of a gradient, but not always those of about 10%.", "At Co and Se, a coarser mesh of k-points may change the gradient by up to a quarter, or by 0.04 × 10²¹ V/m² where it is small.", "Where the asymmetry is near 1, Vzz's sign and axis say little.", "The remaining notes are on the crystal's structure and ground state.", "The magnetic order is undecided, since the lowest states are too close to rank with confidence. DFT often gives a metal weak moments that the real one lacks, so this one's may not be real."]}, "run_times": {"this_property": ["r²SCAN+rVV10 single point with electric field gradients, 2 runs (6 atoms, spin-polarised): 77 s (1,300 k-points) and 2.4 min (2,688 k-points) on 16 vCPUs (Intel Xeon).", "r²SCAN+rVV10 single point (6 atoms, 640 k-points, spin-polarised): 63 s on 16 vCPUs (Intel Xeon).", "Together these used 76 vCPU-minutes."]}}